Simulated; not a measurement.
{"formula": "BaO", "space_group": "Fm-3m", "property": "relaxed structure and ground state", "method": {"name": "vdW-DF2", "program": "VASP 6.6.1", "in_general": "The crystal is relaxed with density functional theory in VASP, a plane-wave PAW code, using vdW-DF2, a nonlocal van der Waals functional, with spin. DFT starts from a learned potential's guess (PET-MAD or PET-OMat) where that lies near the starting structure, and from the starting structure too where the guess goes far. A few collinear magnetic orders are tried wherever a moment survives, and the relaxation keeps the starting symmetry unless such an order lowers it. All this is at 0 K, for perfectly ordered crystals, without zero-point energy, spin–orbit coupling or a Hubbard U. VASP gives the energies, forces and stresses, and our own optimiser moves the atoms and the cell, with the stress corrected for the finite cutoff."}, "values": {"volume_Å3_per_atom": 22.76, "density_g_per_cm3": 5.59, "formation_energy_eV_per_atom": -2.901, "band_gap_eV": 2.27, "least_direct_gap_eV": 2.27, "magnetic_order": "none"}, "structure": {"cell": {"a": 5.668}, "sites": [["Ba", "4a", 0, 0, 0], ["O", "4b", 0.5, 0.5, 0.5]], "relaxed_in": "vdW-DF2", "starting_structure": "a measured one from the Crystallography Open Database", "before_relaxation": {"space_group": "Fm-3m", "cell": {"a": 5.523}, "sites": [["Ba", "4a", 0, 0, 0], ["O", "4b", 0.5, 0.5, 0.5]]}}, "measured": ["Measured at an unlisted temperature: a = 5.523 Å (Wyckoff, Crystal Structures, volume 1, 1963; COD 9008599). That cell is probably in the old kX units, and so may be 0.2% too short. The relaxed volume is 8.1% larger."], "notes_on_the_results": {"notes": ["Relaxed BaO: space group Fm-3m, 2 atoms in the primitive cell, 22.76 Å³ per atom, 5.59 g/cm³", "Neighbours: Ba has 6 O at 2.83 Å [BaO₆ octahedron]. O has 6 Ba at 2.83 Å.", "Formation energy: −2.901 eV per atom, from bcc Ba (space group Im-3m) and O₂ molecules.", "Magnetism: no moments survive from a start with parallel spins.", "Band gap (vdW-DF2): 2.27 eV, direct, at X."]}, "run_times": {"this_calculation": ["The learned potential PET-MAD, first guess at the structure, which DFT may not use (2 atoms): 9 s on 4 vCPUs (AMD EPYC).", "VASP, vdW-DF2 single point, 2 runs (2 atoms): 11 s (5×5×5 k-mesh, spin-polarised, light settings) and 15 s (432 k-points) on 16 vCPUs (AMD EPYC).", "The learned potential PET-OMat, finite-difference Hessian to precondition DFT's relaxation (2 atoms): 11 s on 4 vCPUs (AMD EPYC).", "VASP, vdW-DF2 relaxation (2 atoms, 5×5×5 k-mesh, 2 steps): 24 s on 16 vCPUs (AMD EPYC).", "VASP, vdW-DF2 single point with band energies (2 atoms, 6×6×6 k-mesh, bands at 54 k-points): 22 s on 16 vCPUs (Intel Xeon).", "Together these used 21 vCPU-minutes."]}}